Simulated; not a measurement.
{"material": "amorphous SiO₂/largely crystalline HfO₂ with an oxide layer of 75% Ta and 25% Lu", "family": "dipole layers between amorphous silica and largely crystalline hafnia", "design": {"dopant": "Lu", "codopant": "Ta", "share": 75}, "added_cations_1e14_per_cm2": {"Lu": 1.81, "Ta": 5.44}, "method": "Learned potentials made this structure. NEP89 quenched the two films, and PET-MAD relaxed them, and then, with every mass set to 25 u, melted the middle of the stack at 5000 K, held it at 3200 K for 4.5 ps, cooled it to 1400 K in 9 ps and then to 100 K, and relaxed it. r²SCAN at 500 eV (PAW, Γ point, dipole correction) then relaxed it for up to 12 steps, towards 0.12 eV/Å. Atoms tagged 0 stayed where the potentials put them, and those tagged 2 moved as one body. The undoped stacks' and crystalline oxides' values were calculated beforehand in the DFT code, with the same PAW files. A threshold shift is the vacuum step of a blank, which is the same stack with a layer of HfO₂, less this stack's.", "check_against_measurements": "This method missed its check: for six elements, differences between mean shifts were 0.32 V off, where 0.25 was allowed and predicting no change gives 0.44. That supports a large change's direction, and not its size. The other quantities are unchecked. No measured shift was compared for Lu.", "limits": "There is no silicon channel, gate metal or fixed charge, and the layer was put at the interface by hand. The potentials have no explicit long-range electrostatics. PET-MAD's energies favour large dipoles more than r²SCAN's do, so it probably exaggerates differences between layers. The slab's free faces can set its gap. The melt's height is fixed by an assumed volume for each oxide, which the added thickness mostly repeats.", "note": "This is one small glass. Its step scatters from glass to glass by 0.6 to 1.2 V, depending on the layer, so only the mean of many is a prediction. A state's shares are as the DFT code divides it among the atoms, and another division would give other shares.", "zero_of_the_shifts": "The blank only adds HfO₂ to HfO₂, which should shift nothing, yet its vacuum step lies 0.26 ± 0.05 V from that of the stack with no layer, for an unknown cause. So the zero of these shifts is unsure by about that much, and those from the blank were mostly more negative than the measured ones.", "threshold_shift_of_all_cells_V": {"mean": 0.035, "standard_error": 0.078, "cells": 127, "mean_from_the_stack_with_no_layer": 0.296}, "r2SCAN": {"vacuum_step_hafnia_less_silica_eV": -1.102, "slab_gap_eV": 3.823, "highest_filled_state_shares": {"Si": 0.0, "O": 0.95, "Hf": 0.05, "Ta": 0.0, "Lu": 0.0}, "lowest_empty_state_shares": {"Si": 0.01, "O": 0.35, "Hf": 0.06, "Ta": 0.57, "Lu": 0.01}, "threshold_shift_V": -0.92, "largest_force_left_eV_per_angstrom": 0.984, "dopants": {"Lu": {"effective_coordination_number": 4.31, "oxygen_bond_angstrom": 2.166, "share_of_its_oxygens_on_Si": 0.7, "share_of_its_oxygens_on_Hf": 0.2}, "Ta": {"effective_coordination_number": 4.79, "oxygen_bond_angstrom": 1.921, "share_of_its_oxygens_on_Si": 0.52, "share_of_its_oxygens_on_Hf": 0.41}}, "Si_O_Si_bridges": 38, "oxygens_on_one_Si": 20, "O_O_bonds": 0}, "structure_from_the_learned_potentials": {"cell_angstrom": [10.5, 10.5, 29.0], "elements": "Si O Si O Si O Si Si O O O Si O Si O O O Si O O O O Si O Si O O O O Si O O O O O O Si Si Si Si Si O O O O O Si O O O O O O O O O Si O O O Si Si O O O Si O Si O O Si Si O O Hf Hf O O Hf O Hf O O O O Hf Hf O Hf O Hf O O Hf O O O O O Hf O Hf O O O O Hf O O O O Hf O O Hf O O Hf Hf O O Hf O Hf Hf O Hf O O O Hf O O O Hf O O O O O O Hf Hf O O O Ta O O O O O O Ta O O Ta O Ta O O O O O Ta Lu O Lu O Ta", "tags": "01010000111111011111110110011001001011101000011110000010000101001101001012122112212112211222111221112121111122121111221112221212122122122212122211111111111111111111111111", "positions_angstrom": [[3.743, 9.258, 7.122], [8.176, 3.528, 11.787], [0.996, 9.025, 6.281], [6.037, 4.882, 12.131], [5.669, 6.847, 7.289], [3.729, 0.395, 7.336], [1.188, 6.043, 5.962], [9.689, 3.949, 5.73], [4.842, 9.962, 15.423], [1.462, 0.067, 9.635], [1.913, 10.437, 14.806], [0.635, 1.415, 9.191], [1.3, 8.035, 10.326], [0.318, 5.011, 11.529], [6.398, 7.084, 8.714], [3.77, 1.67, 16.688], [6.056, 0.856, 13.583], [6.184, 0.429, 15.099], [0.072, 4.751, 9.919], [0.108, 2.05, 10.564], [3.668, 3.174, 10.887], [1.89, 4.9, 11.772], [3.985, 4.706, 6.083], [0.164, 0.67, 13.088], [6.814, 3.884, 11.09], [5.349, 4.508, 5.157], [6.988, 3.467, 6.991], [3.985, 6.051, 11.444], [3.036, 4.716, 9.256], [10.188, 5.199, 8.396], [9.614, 4.097, 7.357], [9.692, 9.865, 18.402], [8.946, 6.193, 8.68], [3.477, 3.138, 6.321], [10.393, 3.823, 12.552], [4.702, 2.614, 8.403], [3.943, 3.091, 15.782], [7.113, 1.098, 10.04], [3.326, 3.099, 9.219], [4.295, 1.884, 7.019], [5.339, 6.386, 12.241], [2.595, 9.152, 5.973], [4.532, 5.652, 7.333], [8.241, 4.316, 5.025], [0.747, 9.041, 7.892], [6.545, 10.098, 10.355], [0.283, 8.078, 11.614], [5.773, 7.732, 11.483], [9.415, 8.905, 11.338], [8.18, 1.117, 5.986], [0.695, 7.567, 5.614], [9.844, 1.242, 7.996], [0.072, 10.287, 5.793], [0.232, 5.026, 5.144], [1.965, 2.35, 8.72], [2.716, 5.594, 5.558], [6.854, 4.629, 5.839], [5.634, 1.477, 6.206], [7.288, 1.22, 8.397], [7.392, 8.828, 13.188], [9.772, 1.103, 6.345], [1.612, 10.376, 13.161], [5.046, 8.304, 6.786], [3.22, 8.6, 8.516], [5.338, 6.877, 13.811], [7.551, 6.197, 9.453], [6.85, 6.189, 6.349], [1.742, 9.042, 9.148], [0.929, 5.877, 7.573], [10.278, 2.436, 5.546], [3.169, 4.821, 10.882], [7.044, 1.832, 6.901], [10.082, 8.27, 15.955], [3.022, 3.036, 21.962], [5.577, 1.114, 18.592], [1.773, 6.528, 23.549], [5.876, 4.783, 23.973], [6.595, 6.132, 18.775], [2.804, 10.18, 19.782], [0.626, 4.779, 23.975], [1.774, 3.03, 23.549], [4.23, 1.224, 20.147], [8.271, 3.03, 21.963], [9.452, 1.319, 20.249], [6.174, 2.35, 10.734], [9.685, 8.278, 22.445], [7.023, 3.031, 23.549], [2.492, 3.895, 15.767], [2.43, 3.346, 20.012], [0.629, 8.279, 23.969], [4.436, 8.282, 22.444], [5.55, 10.032, 22.159], [5.904, 7.753, 16.622], [5.095, 4.814, 18.375], [6.555, 1.585, 16.225], [0.628, 1.281, 23.972], [8.27, 6.534, 21.962], [9.433, 8.227, 20.378], [9.266, 6.835, 17.993], [5.519, 8.132, 18.665], [3.069, 4.784, 23.921], [8.282, 6.61, 19.843], [0.299, 6.527, 22.159], [8.669, 2.359, 18.067], [4.159, 8.368, 20.302], [1.611, 1.416, 19.807], [8.171, 9.891, 19.817], [6.957, 8.227, 20.081], [0.301, 3.031, 22.159], [3.02, 10.03, 21.961], [1.674, 8.45, 19.597], [9.686, 4.779, 22.446], [4.177, 4.716, 20.33], [8.702, 1.92, 14.084], [10.493, 1.27, 18.38], [2.446, 8.472, 16.589], [8.32, 1.284, 23.92], [1.772, 10.029, 23.546], [0.675, 8.426, 17.722], [6.176, 3.139, 18.881], [9.905, 1.19, 16.29], [9.686, 1.281, 22.445], [5.878, 1.281, 23.974], [7.022, 6.532, 23.548], [7.978, 2.868, 19.872], [3.07, 8.281, 23.919], [2.657, 6.626, 19.838], [3.07, 1.282, 23.914], [3.087, 4.09, 18.24], [8.317, 4.782, 23.917], [4.436, 4.782, 22.446], [8.889, 4.706, 20.216], [8.321, 8.281, 23.921], [8.27, 10.032, 21.964], [8.369, 2.543, 16.029], [5.55, 3.031, 22.16], [3.021, 6.531, 21.962], [5.879, 8.284, 23.972], [1.594, 10.463, 17.74], [0.297, 10.03, 22.159], [4.077, 6.636, 18.405], [4.438, 1.281, 22.443], [7.024, 10.031, 23.55], [5.549, 6.533, 22.158], [8.376, 1.079, 11.054], [5.016, 4.082, 16.51], [3.077, 10.181, 16.327], [8.425, 4.552, 16.218], [7.939, 6.903, 10.828], [2.875, 0.438, 12.405], [4.201, 2.792, 14.239], [0.36, 5.492, 15.825], [1.099, 8.834, 12.831], [6.462, 8.002, 14.904], [1.489, 4.972, 20.322], [6.67, 9.932, 18.312], [1.524, 4.653, 17.173], [1.433, 6.399, 18.055], [9.231, 6.285, 16.203], [10.428, 6.527, 11.986], [7.946, 6.913, 14.932], [4.14, 9.962, 18.184], [6.971, 4.69, 9.694], [6.924, 1.092, 20.113], [9.491, 2.165, 12.228], [9.558, 10.186, 14.88], [0.639, 3.302, 18.056], [4.486, 1.74, 12.547], [7.393, 9.813, 15.372], [7.445, 8.689, 11.377]]}, "structure_after_r2SCAN": {"cell_angstrom": [10.5, 10.5, 29.0], "elements": "Si O Si O Si O Si Si O O O Si O Si O O O Si O O O O Si O Si O O O O Si O O O O O O Si Si Si Si Si O O O O O Si O O O O O O O O O Si O O O Si Si O O O Si O Si O O Si Si O O Hf Hf O O Hf O Hf O O O O Hf Hf O Hf O Hf O O Hf O O O O O Hf O Hf O O O O Hf O O O O Hf O O Hf O O Hf Hf O O Hf O Hf Hf O Hf O O O Hf O O O Hf O O O O O O Hf Hf O O O Ta O O O O O O Ta O O Ta O Ta O O O O O Ta Lu O Lu O Ta", "tags": "01010000111111011111110110011001001011101000011110000010000101001101001012122112212112211222111221112121111122121111221112221212122122122212122211111111111111111111111111", "positions_angstrom": [[3.743, 9.258, 7.122], [8.28, 3.594, 11.393], [0.996, 9.025, 6.281], [6.048, 4.78, 12.096], [5.669, 6.847, 7.289], [3.729, 0.395, 7.336], [1.188, 6.043, 5.962], [9.689, 3.949, 5.73], [4.585, 9.586, 15.177], [1.457, 0.044, 9.623], [1.76, 10.323, 14.583], [0.642, 1.386, 9.138], [1.405, 7.986, 10.315], [0.351, 5.033, 11.479], [6.398, 7.084, 8.714], [3.648, 1.35, 16.578], [5.85, 0.266, 13.218], [5.904, 0.04, 14.789], [0.127, 4.733, 9.879], [0.142, 2.076, 10.472], [3.588, 3.187, 10.798], [1.956, 5.143, 11.676], [3.985, 4.706, 6.083], [0.032, 0.724, 12.963], [6.787, 3.847, 10.964], [5.349, 4.508, 5.157], [6.988, 3.467, 6.991], [4.192, 6.042, 11.023], [2.933, 4.677, 9.11], [10.188, 5.199, 8.396], [9.614, 4.097, 7.357], [9.351, 9.512, 18.001], [8.946, 6.193, 8.68], [3.477, 3.138, 6.321], [10.454, 3.845, 12.484], [4.702, 2.614, 8.403], [3.774, 2.684, 15.548], [7.115, 1.038, 10.017], [3.273, 3.079, 9.139], [4.295, 1.884, 7.019], [5.309, 6.269, 12.193], [2.595, 9.152, 5.973], [4.532, 5.652, 7.333], [8.241, 4.316, 5.025], [0.747, 9.041, 7.892], [6.518, 10.044, 10.298], [0.184, 8.029, 11.396], [5.872, 7.797, 11.889], [9.416, 8.774, 10.715], [8.18, 1.117, 5.986], [0.695, 7.567, 5.614], [9.844, 1.242, 7.996], [0.072, 10.287, 5.793], [0.232, 5.026, 5.144], [1.971, 2.277, 8.607], [2.716, 5.594, 5.558], [6.854, 4.629, 5.839], [5.634, 1.477, 6.206], [7.288, 1.22, 8.397], [8.087, 8.796, 13.02], [9.772, 1.103, 6.345], [1.414, 10.362, 12.972], [5.046, 8.304, 6.786], [3.22, 8.6, 8.516], [4.943, 6.53, 13.782], [7.52, 6.137, 9.413], [6.85, 6.189, 6.349], [1.753, 9.029, 9.14], [0.929, 5.877, 7.573], [10.278, 2.436, 5.546], [3.166, 4.865, 10.712], [7.044, 1.832, 6.901], [9.85, 7.877, 15.571], [2.684, 2.686, 21.572], [5.207, 0.786, 18.214], [1.436, 6.178, 23.159], [5.539, 4.433, 23.582], [6.306, 5.802, 18.458], [2.432, 9.829, 19.441], [0.289, 4.429, 23.585], [1.436, 2.68, 23.159], [3.855, 0.907, 19.769], [7.934, 2.68, 21.573], [9.112, 0.952, 19.86], [6.157, 2.283, 10.712], [9.347, 7.928, 22.054], [6.686, 2.681, 23.159], [2.295, 3.424, 15.384], [2.14, 2.958, 19.601], [0.291, 7.929, 23.579], [4.098, 7.932, 22.054], [5.213, 9.682, 21.769], [5.734, 7.324, 16.358], [4.818, 4.505, 18.02], [6.277, 1.237, 15.843], [0.291, 0.931, 23.582], [7.933, 6.184, 21.572], [9.144, 7.888, 19.976], [9.011, 6.526, 17.593], [5.215, 7.798, 18.396], [2.732, 4.434, 23.531], [8.015, 6.266, 19.455], [-0.038, 6.177, 21.769], [8.39, 2.073, 17.728], [3.842, 8.007, 19.95], [1.254, 1.066, 19.422], [7.837, 9.57, 19.434], [6.67, 7.891, 19.759], [-0.036, 2.681, 21.768], [2.682, 9.68, 21.571], [1.376, 8.067, 19.212], [9.348, 4.429, 22.056], [3.865, 4.388, 19.946], [8.409, 2.035, 13.715], [10.137, 0.922, 17.97], [2.124, 8.09, 16.188], [7.983, 0.934, 23.53], [1.434, 9.679, 23.156], [0.322, 8.036, 17.392], [5.842, 2.797, 18.526], [9.525, 0.85, 15.889], [9.348, 0.931, 22.055], [5.54, 0.931, 23.584], [6.684, 6.182, 23.158], [7.638, 2.524, 19.501], [2.733, 7.931, 23.529], [2.35, 6.212, 19.432], [2.732, 0.933, 23.524], [2.794, 3.823, 17.862], [7.98, 4.432, 23.527], [4.098, 4.432, 22.055], [8.586, 4.36, 19.843], [7.983, 7.931, 23.531], [7.932, 9.682, 21.573], [8.059, 2.224, 15.678], [5.212, 2.681, 21.77], [2.683, 6.181, 21.572], [5.541, 7.934, 23.582], [1.273, 10.096, 17.397], [-0.04, 9.68, 21.769], [3.791, 6.317, 18.022], [4.1, 0.931, 22.053], [6.686, 9.681, 23.16], [5.212, 6.183, 21.768], [8.401, 1.011, 10.977], [4.788, 3.787, 16.169], [2.803, 9.762, 16.075], [8.111, 4.244, 15.949], [7.803, 6.787, 10.837], [2.697, 0.26, 12.147], [4.158, 2.241, 14.066], [0.072, 5.106, 15.38], [0.703, 8.863, 12.718], [6.196, 7.692, 14.705], [1.181, 4.565, 19.929], [6.314, 9.59, 17.958], [1.259, 4.268, 16.707], [1.14, 6.013, 17.648], [8.947, 5.908, 15.805], [10.324, 6.523, 11.869], [7.671, 6.58, 14.524], [3.799, 9.565, 17.883], [6.824, 4.67, 9.563], [6.587, 0.757, 19.741], [9.475, 2.215, 12.104], [9.349, 9.653, 14.493], [0.384, 2.912, 17.568], [4.4, 1.46, 12.242], [7.095, 9.431, 15.118], [7.548, 8.661, 11.29]]}, "run_times": ["melt and quench of 2 cells with the learned potential PET-MAD, 64 runs (170 atoms): 3,289 to 6,056 s each on 4 vCPUs (AMD EPYC, Intel Xeon).", "r²SCAN relaxation, 127 runs (170 atoms): 133 to 1,243 s each on 16 vCPUs (AMD EPYC, Intel Xeon).", "HSE06 single point, 4 runs (170 atoms): 658 to 1,104 s each on 16 vCPUs (AMD EPYC, Intel Xeon)."]}